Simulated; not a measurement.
{"formula": "RbSbB2O6", "space_group": "Pmn2_1", "property": "electric field gradients and quadrupole couplings", "method": {"name": "r²SCAN", "program": "dft", "known_error": "In our tests on 74 crystals, 83 quadrupole couplings of various elements lay typically 10% from the measured ones, and within 25% four times in five, though small ones can be far off."}, "notes": ["The gradients are for atoms at rest. Vzz is the tensor's principal value of largest size. A coupling is the size of eQVzz/h, for the isotope's tabulated quadrupole moment Q (Stone, IAEA, INDC(NDS)-0833, 2021). A site's number counts its element's sites in the structure's order.", "Spin–orbit coupling is left out, which can move the gradients at and beside Sb. In our tests it moved some heavy elements' by next to nothing, and Bi's in Bi₂Se₃ by over half.", "The remaining notes are on the crystal's structure and ground state.", "The gap in r²SCAN is typically 20 to 30% too narrow, by our tests."], "caution": "The crystal's structure or ground state is in some doubt; see the notes after the results.", "structure": {"cell": {"a": 7.381, "b": 3.837, "c": 9.429}, "sites": [["Rb", "2a", 0, 0.0619, 0], ["Sb", "2a", 0, 0.3762, 0.4045], ["B", "4b", 0.1698, 0.5181, 0.6858], ["O", "2a", 0, 0.5459, 0.7502], ["O", "2a", 0, 0.8769, 0.4064], ["O", "4b", 0.1852, 0.356, 0.2561], ["O", "4b", 0.1928, 0.3862, 0.5527]], "relaxed_in": "r²SCAN", "starting_structure": "a calculated one from the Materials Cloud three-dimensional crystals database, as copied in the data set Massive Atomic Diversity"}, "values": {"sites": {"Rb": {"Vzz_1e21_V_per_m2": 2.41, "asymmetry": 0.33, "isotope": "87Rb", "quadrupole_coupling_size_MHz": 7.77, "highest_NQR_line_MHz": 3.95}, "Sb": {"Vzz_1e21_V_per_m2": -6.17, "asymmetry": 0.45, "Vzz_axis": "along b (towards a neighbouring O)", "isotope": "121Sb", "quadrupole_coupling_size_MHz": 81.0, "highest_NQR_line_MHz": 23.4}, "B": {"Vzz_1e21_V_per_m2": 2.54, "asymmetry": 0.21, "isotope": "11B", "quadrupole_coupling_size_MHz": 2.49, "highest_NQR_line_MHz": 1.26}, "O1": {"Vzz_1e21_V_per_m2": 8.56, "asymmetry": 0.62, "isotope": "17O", "quadrupole_coupling_size_MHz": 5.3, "highest_NQR_line_MHz": 1.49}, "O2": {"Vzz_1e21_V_per_m2": 16.1, "asymmetry": 0.0, "isotope": "17O", "quadrupole_coupling_size_MHz": 9.94, "highest_NQR_line_MHz": 2.98}, "O3": {"Vzz_1e21_V_per_m2": 11.3, "asymmetry": 0.68, "isotope": "17O", "quadrupole_coupling_size_MHz": 7.02, "highest_NQR_line_MHz": 1.96}, "O4": {"Vzz_1e21_V_per_m2": 8.47, "asymmetry": 0.42, "isotope": "17O", "quadrupole_coupling_size_MHz": 5.24, "highest_NQR_line_MHz": 1.52}}}, "ground_state": {"method": "r²SCAN", "program": "dft", "energy_above_hull_meV_per_atom": 25, "magnetic_order": "none"}, "notes_on_the_results": {"notes": ["By Löwdin's projections, Sb's p orbital along the axis of Vzz holds 0.56 electrons, and the two across it 0.57 each on average. These counts move charge from anions to cations, so they compare only between sites with like neighbours, and to about 0.03 electron. In our tests an imbalance of under 0.2 electron followed the gradient poorly.", "The remaining notes are on the crystal's structure and ground state.", "The crystal lies 25 meV per atom above another structure of this formula, a measured one (COD 7224085) in space group Cc."]}, "run_times": {"this_property": ["r²SCAN single point with electric field gradients (20 atoms, 144 k-points): 19 s on 4 vCPUs (AMD EPYC).", "r²SCAN single point (20 atoms, 144 k-points): 34 s on 4 vCPUs (AMD EPYC).", "Together these used 3.5 vCPU-minutes."]}}